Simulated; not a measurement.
{"conductor": "TiN (rock salt)", "boundary": "Σ13 (431)[-111] symmetric tilt boundary", "disorientation_deg": 27.8, "series": ["The resistance of grain boundaries in TiN (rock salt): symmetric tilt about [-111]", "The resistance of the Σ13 (431)[-111] symmetric tilt boundary in cubic conductors"], "method": "Landauer transmission at zero bias between two semi-infinite perfect crystals, from plane-wave PAW DFT in our DFT code, in r²SCAN, PBEsol and LAK (the meta-GGA of Lebeda, Aschebrock and Kümmel), all on one structure. The junction's potential comes from a slab of 232 atoms, with about 15 Å or more of each crystal, k-points that span 57 Å or more, Fermi–Dirac occupations at 300 K and no search for lower electronic states. Each crystal's potential comes from a bulk run of its own. The plane waves fade out smoothly around 510 eV in r²SCAN, 480 eV in PBEsol and 570 eV in LAK. The conductance per area, G, is averaged over the electrons' energies at 300 K, with the atoms at rest, and is summed over 342 inequivalent k-points in r²SCAN, which the program refined. With G₁ and G₂ the perfect crystals' ballistic conductances, the specific resistance is 1/G − (1/G₁ + 1/G₂)/2, a formula that takes the arriving electrons' directions to be randomised. 1 fΩ m² is 10⁻¹⁵ Ω m². In r²SCAN, PBEsol and LAK we left out the program's second self-consistent run, at 300 K and on refined k-points.", "structure_found_by": "The clean boundary is flat, ordered and at 0 K. 3,902 trials on interatomic potentials, ranked by the learned potential PET-MAD, proposed its forms, at the crystal's own composition. r²SCAN relaxed the best in a periodic bicrystal, whose boundaries are about 13 Å apart, and this is the lowest that ended soundly, or the simplest that ties with it. It was then set between two perfect crystals at r²SCAN's lattice, which were held at the offset of that bicrystal's grains, and r²SCAN relaxed the 19 Å between them again, in a slab with about 7 Å or more of each.", "tests": "On 15 ordered grain boundaries in 11 conductors, 25 Å of each crystal in the slab changed the resistance by at most 0.5%. Relaxing a region about 10 Å thicker around each of those boundaries changed its resistance by at most 2%. As a second code, SIESTA with TBtrans repeated 200 of our smaller ordered boundaries in PBEsol, on the same structures and by the same formula. Of those, 95 had a guest, and 183 were drawn at random. It gave no result on 2 more. Our DFT code's whole resistance differed from SIESTA's by a median 1.3%, and by at most 20%.", "lab_check": "We found no usable measurement of the resistance of a boundary or fault in such a compound. On elemental metals' clean boundaries this method missed its lab check, as in earlier studies, since real polycrystals resisted up to several times as much.", "doubts": ["Some of these results are doubtful; see the notes after them."], "results": {"r²SCAN": {"specific_resistance_fOhm_m2": 0.942, "conductance_per_fOhm_m2": 0.5786, "perfect_crystal's_ballistic_conductance_per_fOhm_m2": 1.27, "percent_of_channels_reflected": 54.5, "program's_estimate_of_the_k_sum's_error_in_the_conductance_percent": 0.6}, "PBEsol": {"specific_resistance_fOhm_m2": 0.939, "conductance_per_fOhm_m2": 0.5793, "perfect_crystal's_ballistic_conductance_per_fOhm_m2": 1.27, "percent_of_channels_reflected": 54.4, "program's_estimate_of_the_k_sum's_error_in_the_conductance_percent": 0.6}, "LAK": {"specific_resistance_fOhm_m2": 0.938, "conductance_per_fOhm_m2": 0.5806, "perfect_crystal's_ballistic_conductance_per_fOhm_m2": 1.27, "percent_of_channels_reflected": 54.5, "program's_estimate_of_the_k_sum's_error_in_the_conductance_percent": 0.5}}, "range_across_methods_as_percent_of_their_mean": 0.5, "resistivity_that_one_such_boundary_across_a_line_every_10_nm_would_add_uOhm_cm": {"r²SCAN": 9.42, "PBEsol": 9.39, "LAK": 9.38}, "copper_calculated_likewise": {"boundary": "Σ5 (210)[001] symmetric tilt boundary", "specific_resistance_fOhm_m2": {"r²SCAN": 0.142, "PBEsol": 0.14, "LAK": 0.146}, "this_boundary's_over_that": {"r²SCAN": 6.6, "PBEsol": 6.7, "LAK": 6.4}}, "the_boundary": {"about": "In r²SCAN, for the clean boundary in the periodic bicrystal. A bond joins unlike atoms within 2.64 Å. An atom is disturbed if its neighbours lie, as a root mean square, over a tenth of the shortest bond from their places in either grain.", "lattice_constants_A": [4.232, 4.232, 4.232], "energy_J_m2": 2.48, "excess_volume_A3_per_A2": 0.54, "repeat's_area_A2": 45.7, "the_boundary's_plane_is": "no mirror or glide plane", "disturbed_atoms_per_nm2": 56.9, "net_bonds_missing_per_nm2": 17.5, "shortest_distances_A": {"bicrystal": {"N–N": 2.56, "N–Ti": 1.92, "Ti–Ti": 2.61}, "bulk": {"N–N": 2.99, "N–Ti": 2.12, "Ti–Ti": 2.99}}}, "its_electrons": {"method": "r²SCAN", "percent_reflected_at_0.15_eV_below_the_Fermi_level_at_it_and_0.15_eV_above": [54, 54, 54], "least_and_most_Bader_charge_e": {"between_the_crystals": {"N": [-1.89, -1.57], "Ti": [1.39, 1.9]}, "in_the_lower_crystal": {"N": -1.83, "Ti": 1.83}}}, "structure": {"repeat_in_the_plane_A": [[7.3304, 0.0, 0.0], [2.4434, 6.2296, 0.0]], "lower_crystal": {"fills_the_heights_below_A": 3.419, "vectors_A": [[2.4434, 6.2296, 0.0], [-7.3304, 0.0, 0.0], [-2.4434, 1.6772, 0.415]], "atoms_A": [["Ti", 0.017, -0.003, 6.532], ["N", 1.239, 0.955, 9.852]]}, "atoms_between_A": [["N", 3.683, 0.716, 3.621], ["Ti", 7.343, 0.72, 3.628], ["N", 1.244, 2.392, 4.035], ["Ti", 4.908, 2.391, 4.035], ["N", 6.121, 4.073, 4.452], ["Ti", 2.463, 4.075, 4.447], ["N", 3.68, 5.751, 4.869], ["Ti", 7.349, 5.75, 4.873], ["N", 6.126, 1.198, 5.284], ["Ti", 2.466, 1.189, 5.273], ["N", 3.676, 2.875, 5.7], ["Ti", 7.351, 2.87, 5.68], ["N", 8.566, 4.55, 6.117], ["Ti", 4.909, 4.549, 6.114], ["Ti", 0.019, 0.001, 6.526], ["N", 3.682, -0.001, 6.525], ["N", 1.24, 1.673, 6.942], ["Ti", 4.896, 1.68, 6.943], ["Ti", 2.445, 3.357, 7.355], ["N", 6.128, 3.348, 7.37], ["Ti", 7.335, 5.039, 7.772], ["N", 3.686, 5.029, 7.773], ["Ti", 2.473, 0.466, 8.183], ["N", 6.127, 0.465, 8.193], ["N", 3.7, 2.14, 8.591], ["Ti", 7.338, 2.139, 8.623], ["N", 8.563, 3.839, 9.006], ["Ti", 4.895, 3.854, 9.039], ["Ti", 2.493, 5.497, 9.437], ["N", 6.113, 5.508, 9.461], ["N", 1.247, 0.949, 9.866], ["Ti", 4.916, 0.896, 9.882], ["Ti", 2.483, 2.64, 10.213], ["N", 6.135, 2.635, 10.224], ["Ti", 7.459, 4.276, 10.631], ["N", 3.674, 4.348, 10.731], ["Ti", 4.839, 6.071, 11.103], ["N", 8.537, 5.955, 11.213], ["N", 3.668, 1.404, 11.536], ["Ti", 7.266, 1.485, 11.554], ["Ti", 4.866, 2.992, 11.73], ["N", 1.26, 3.147, 11.764], ["Ti", 2.5, 4.875, 12.303], ["N", 1.167, 0.325, 12.944], ["N", 6.008, 2.01, 13.036], ["Ti", 2.311, 2.006, 13.044], ["Ti", 4.719, 0.317, 13.267], ["N", 6.024, 4.846, 13.678], ["N", 1.195, 3.038, 14.328], ["Ti", 4.928, 3.239, 14.328], ["Ti", 7.218, 1.417, 14.483], ["N", 3.624, 1.453, 14.553], ["N", 8.478, 6.008, 14.869], ["Ti", 4.822, 5.969, 14.953], ["Ti", 7.406, 4.312, 15.235], ["N", 3.66, 4.329, 15.435], ["Ti", 2.46, 2.671, 15.803], ["N", 6.105, 2.632, 15.817], ["Ti", 4.815, 0.958, 16.196], ["N", 1.185, 0.949, 16.195], ["Ti", 2.409, 5.496, 16.535], ["N", 6.079, 5.523, 16.588], ["N", 8.523, 3.848, 17.029], ["Ti", 4.903, 3.868, 17.093], ["Ti", 7.314, 2.148, 17.408], ["N", 3.647, 2.165, 17.476], ["N", 6.09, 0.484, 17.849], ["Ti", 2.404, 0.483, 17.872], ["Ti", 7.299, 5.053, 18.261], ["N", 3.634, 5.043, 18.269], ["Ti", 2.433, 3.362, 18.695], ["N", 6.106, 3.353, 18.705], ["N", 1.198, 1.687, 19.103], ["Ti", 4.86, 1.68, 19.105], ["N", 3.648, 0.005, 19.52], ["Ti", 7.32, 0.0, 19.517], ["N", 8.527, 4.561, 19.924], ["Ti", 4.873, 4.563, 19.947], ["N", 3.646, 2.883, 20.353], ["Ti", 7.309, 2.877, 20.343], ["N", 6.092, 1.202, 20.766], ["Ti", 2.427, 1.199, 20.773], ["N", 3.643, 5.757, 21.183], ["Ti", 7.319, 5.762, 21.186], ["N", 6.093, 4.079, 21.598], ["Ti", 2.425, 4.082, 21.599], ["N", 1.203, 2.401, 22.01], ["Ti", 4.864, 2.4, 22.01]], "upper_crystal": {"fills_the_heights_above_A": 22.215, "vectors_A": [[-2.4434, -6.2296, 0.0], [7.3304, 0.0, 0.0], [2.4434, -1.6772, 0.415]], "atoms_A": [["Ti", 9.756, 6.233, 19.518], ["N", 8.535, 5.274, 22.838]]}}, "notes_on_the_results": {"doubts": ["In the transmission's longer slab r²SCAN leaves a force of 0.16 eV/Å on a relaxed atom."]}, "run_times": ["r²SCAN relaxation between two leads, in our DFT code (156 atoms): 717 s on 32 vCPUs (Intel Xeon).", "r²SCAN transmission in our DFT code (232 atoms): 3,065 s on 32 vCPUs (AMD EPYC).", "PBEsol transmission in our DFT code (232 atoms): 148 s on one H100.", "LAK transmission in our DFT code, in which at least one calculation stopped for want of memory (232 atoms): 3,030 s on 32 vCPUs (Intel Xeon).", "LAK transmission in our DFT code (232 atoms): 200 s on one H100."]}